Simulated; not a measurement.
{"formula": "MgSnO3", "space_group": "R3c", "property": "point defect", "of": {"defect": "Li on Mg's site"}, "method": {"name": "HSE06 supercell at one k-point, with the atoms held where r²SCAN left them after a search in PBEsol, and corrected for its size", "program": "VASP 6.6.1, with our DFT code for the band gap and the permittivities, and pydefect 0.10.1 for the correction", "known_error": "Only two deep acceptors' levels were checked, which were 0.06 and 0.13 eV deeper than measured; it binds localised holes less deeply than our study in r²SCAN, by up to 2 eV in the widest gaps."}, "notes": ["Charges from +1 to −1 were calculated, in a supercell of 80 atoms whose images lie 10.5 Å apart. There, at one mean-value k-point, away from Γ, VASP relaxed eight defect structures with PBEsol, and then, with r²SCAN, the best at each charge that the defect held. A relaxation stops, often at its first step in the second functional, once it is predicted to gain under 4 meV more in the first or 8 meV in the second, and that gain is counted. One that runs out of steps may have up to 50 meV left. The size correction (after Kumagai and Oba) uses a static permittivity of 9.7 to 12.4 by axis.", "Only the nearest neighbours are listed, so longer bonds may be left out.", "The remaining notes are on the crystal's structure and ground state.", "The gap in r²SCAN is typically 20 to 30% too narrow, by our tests."], "caution": "Some of these results are doubtful; see the notes after them.", "structure": {"cell": {"a": 5.238, "c": 14.04}, "sites": [["Mg", "6a", 0, 0, 0], ["Sn", "6a", 0, 0, 0.2091], ["O", "18b", 0.0355, 0.3635, 0.2741]], "relaxed_in": "r²SCAN", "starting_structure": "a calculated one from the Alexandria database"}, "values": {"host_band_gap_eV": 4.14, "stable_charges": [0, -1], "further_charges_may_be_stable": true, "transition_levels": [{"charges": "0/-1", "above_valence_band_eV": 0.94, "below_conduction_band_eV": 3.2}]}, "ground_state": {"method": "r²SCAN", "program": "our DFT code", "energy_above_hull_meV_per_atom": 6, "magnetic_order": "none"}, "notes_on_the_results": {"notes": ["VASP then ran HSE06 on two of the defect's structures and on the perfect cell, with the atoms held. Those are the states that were stable in r²SCAN or might become so, and the hybrid hasn't tested any other charge. The valence-band top is the perfect cell's highest level, moved by r²SCAN's step from its k-point to the true top, and the gap of 4.1 eV is HSE06's by our DFT code. These values leave out spin–orbit coupling, which hardly changes the ground state's gap.", "As the Fermi level rises through the gap, the defect's charge goes from 0 to −1. (0/−1) lies 0.94 eV above the valence-band top and 3.20 eV below the conduction-band bottom. No positive state was found to be stable in the gap (but no starting structure put a second hole into the first one's distortion).", "Counting from the valence-band top, the study from r²SCAN's energies, in the same gap, has (0/−1) at 1.42 eV. That study's energy at a charge of 0 isn't plain r²SCAN's, whose self-interaction tends to spread a carrier. The trapped hole's energy is taken from its orbital, as calculated in the same structure without that carrier.", "At a charge of −1, it has 6 O at 2.02 to 2.32 Å, where Mg had 6 O at 2.04 to 2.18 Å. At a charge of 0, with one unpaired electron and 75% of the atoms' spin on one O, it has 3 O at 1.91 to 2.01 Å, where Mg had 6 O at 2.04 to 2.18 Å (of which 3 O are now 2.38 to 2.67 Å away), and lies 0.3 Å off the site.", "With self-interaction taken out, the study in r²SCAN traps a hole 1.42 eV from the valence-band top, at a charge of 0. Methods can differ by half an eV or more on such a carrier, even on one structure.", "HSE06 often makes so wide a gap too narrow, by a few tenths of an eV or, in the widest, by over 2 eV, so levels may lie further from one edge or both than is given, and one just inside the true gap may be missed."]}, "run_times": {"this_property": ["Our DFT code, r²SCAN single point (10 atoms, 108 k-points): 7 s on 4 vCPUs (AMD EPYC).", "Our DFT code, HSE06 single point with band energies (10 atoms, 4×4×4 k-mesh, bands at 2 k-points): 19 s on 16 vCPUs (AMD EPYC).", "Our DFT code, r²SCAN single point with band energies (10 atoms, 196 k-points, bands at 4 k-points): 9 s on 4 vCPUs (AMD EPYC).", "Our DFT code, r²SCAN DFPT Γ-point phonons, permittivity and Born charges with their ground state (10 atoms, 108 k-points, further k-points of its own for the field's response): 22 s on 16 vCPUs (AMD EPYC).", "pydefect, finite-size charge corrections, 15 runs: 2 to 3 s each on 4 vCPUs, summing to 33 s.", "Its runs, timed or not, include those on the perfect crystal, and the semilocal search for the defect's structures."]}}